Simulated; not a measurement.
{"formula": "RhSbSe", "space_group": "P2_13", "property": "Seebeck coefficient against doping and temperature", "of": {"carriers": "electrons"}, "method": {"name": "Boltzmann equation at a constant relaxation time, on r²SCAN's bands with spin–orbit coupling", "program": "The DFT code and BoltzTraP2 26.3.1", "known_error": "In our tests on 18 doped crystals with gaps under 1 eV in r²SCAN, it missed 76 measured coefficients by 24 μV/K in the median, and nine in ten by under 100."}, "notes": ["BoltzTraP2 interpolated the bands from 261 k-points that symmetry leaves distinct, and misses further points near the edges by about 2 meV.", "Each mass is that of one parabolic band with as many electrons and the same conductivity or Seebeck coefficient. Those are of the electrons alone, and count the undoped crystal's own among them.", "While one sign of carrier conducts, the coefficient depends on how the relaxation time changes with energy, and not on its length. The second set of values has scattering in proportion to the density of states, which in doped crystals missed measurements by more, nearly always falling short, and sometimes had the wrong sign.", "Doping only moves the Fermi level in the static crystal's bands, which is crude at 10²¹ per cm³. Phonon drag and polarons are left out, and whether the crystal can be so doped or so heated isn't calculated."], "caution": "Some of these results are doubtful; see the notes after them.", "structure": {"cell": {"a": 6.224}, "sites": [["Rh", "4a", 0.2539, 0.2539, 0.2539], ["Sb", "4a", 0.6271, 0.6271, 0.6271], ["Se", "4a", 0.8713, 0.8713, 0.8713]], "relaxed_in": "r²SCAN", "starting_structure": "a calculated one from the Materials Project"}, "values": {"net_doping_per_cm3": [1e+18, 1e+19, 1e+20, 1e+21], "seebeck_coefficient_microvolt_per_K": {"300 K": [-685, -486, -291, -114], "600 K": [-716, -568, -370, -176], "900 K": [128, -424, -406, -211]}, "seebeck_coefficient_with_scattering_by_density_of_states_microvolt_per_K": {"300 K": [-654, -456, -262, -91], "600 K": [-599, -531, -335, -144], "900 K": [307, -243, -369, -180]}, "conductivity_over_relaxation_time_1e18_per_ohm_m_s": {"300 K": [0.015, 0.15, 1.5, 19], "600 K": [0.019, 0.18, 1.8, 21], "900 K": [0.17, 0.25, 2.0, 21]}, "undoped_seebeck_coefficient_microvolt_per_K": {"600 K": 427, "900 K": 224}, "undoped_seebeck_coefficient_with_scattering_by_density_of_states_microvolt_per_K": {"600 K": 613, "900 K": 359}, "undoped_conductivity_over_relaxation_time_1e18_per_ohm_m_s": {"600 K": 0.0072, "900 K": 0.18}, "undoped_carriers_of_each_sign_per_cm3": {"600 K": 9.3e+16, "900 K": 2.7e+18}, "fermi_level_above_the_conduction_band_bottom_eV": {"300 K": [-0.14, -0.08, -0.02, 0.09], "600 K": [-0.32, -0.21, -0.08, 0.07], "900 K": [-0.44, -0.35, -0.17, 0.04]}, "conductivity_mass_in_electron_masses": {"300 K": [1.9, 1.9, 1.9, 1.5], "600 K": [1.5, 1.5, 1.5, 1.4], "900 K": [1.4, 1.4, 1.4, 1.3]}, "seebeck_mass_in_electron_masses": {"300 K": [4.4, 4.4, 4.4, 4.2], "600 K": [4.1, 4.1, 4.1, 3.9], "900 K": [3.7, 3.7, 3.7, 3.5]}, "highest_power_factor_over_relaxation_time_1e10_W_per_m_K2_s": {"300 K": 25, "600 K": 64, "900 K": 94}, "doping_at_that_power_factor_per_cm3": {"300 K": 1e+21, "600 K": 1e+21, "900 K": 1e+21}, "seebeck_coefficient_at_that_power_factor_microvolt_per_K": {"300 K": -114, "600 K": -176, "900 K": -211}, "gap_of_these_bands_eV": 0.83}, "ground_state": {"method": "r²SCAN", "program": "dft", "energy_above_hull_meV_per_atom": 0, "magnetic_order": "none"}, "notes_on_the_results": {"notes": ["The undoped crystal's own electrons and holes change the coefficient by 10 μV/K or more up to 10¹⁸ per cm³ at 600 K and up to 10¹⁹ at 900 K, and the second set's often at heavier doping and lower temperature too. Those values, of which some even have their sign reversed, hang on the gap, and on giving electrons and holes the same relaxation time. r²SCAN usually makes a gap too narrow. HSE06 gives these bands a gap of 1.13 eV.", "The bands have a gap of 0.83 eV, against a gap of 0.88 eV without spin–orbit coupling.", "Within 0.3 eV of their bottom, the conduction bands have minima at a point near k = (0.15, 0, 0.02) (one valley, with one spin), at a point near k = (0.15, 0, 0) (one valley, with one spin, 0.02 eV higher), at a point near k = (0.45, 0.45, 0.45) (one valley, shared by 2 bands, 0.06 eV higher), at Γ (one valley, with one spin, 0.10 eV higher) and further off at other points. Here k is in the reciprocal axes of the conventional cell. Valleys with a barrier of under 15 meV between them count as one. Where the coupling parts the spins, a valley that is named for a point may lie beside it.", "The undoped values hang on the gap, and the coefficient above all on the assumption that electrons and holes have the same relaxation time. At 600 K they hold only for a perfect crystal, since a real one's defects can outnumber so few carriers. At 300 K the gap is too wide for the sums to give them.", "The highest power factor is sought among the dopings of 10¹⁷ to 10²¹ per cm³ that give the coefficient the carriers' own sign, and leave the Fermi level within 0.5 eV of the gap. At 300, 600 and 900 K it is still rising at one of those limits.", "The remaining notes are on the crystal's structure and ground state.", "Without spin–orbit coupling, a narrow gap in r²SCAN of a compound of Sb, Te, Hg or Tl can be too wide as well as too narrow."]}, "run_times": {"this_property": ["r²SCAN+SOC single point with band energies, 4 runs (12 atoms, 5×5×5 k-mesh): from 14 s (bands at 2 k-points) to 96 s (bands at 136 k-points) on 16 vCPUs (AMD EPYC), summing to 3.8 min.", "BoltzTraP2, band interpolation and Boltzmann transport (12 atoms, 20 bands, 261 irreducible k-points): 12 s on 4 vCPUs (AMD EPYC).", "BoltzTraP2, band interpolation and search for valleys (12 atoms, 20 bands, 261 irreducible k-points): 10 s on 4 vCPUs (AMD EPYC).", "Together these used 61 vCPU-minutes."]}}